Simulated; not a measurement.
{"formula": "BiTaO4", "space_group": "Pnna", "property": "each d shell's own U and V, and the gap and moments with them", "method": {"name": "linear response for U and V, starting from the crystal as relaxed in r²SCAN", "program": "dft", "settings": {"element": "Ta"}, "run_in": "PBEsol+U+V", "as_run": ["The DFT code calculated U and V by linear response in PBEsol, without spin and with no atom moved, and repeated that until they were self-consistent."], "by_quantity": ["band gap: PBEsol with its own U and V"], "in_general": "U, the repulsion within a d shell, and V, that with the ligands' p shells, come from their occupations' response to shifted levels, self-consistently in PBEsol, on the ground state's structure and magnetic order. A U belongs to its functional and orbitals, here the 2+ ions'. Gaps missed measured ones by 0.7 eV on average. A 3d oxide's valence top can be falsely O p, as in LiCoO₂. The DFT code calculates the states, their responses and each U and V. Our own scripts take means, gaps and orbitals' shares from its outputs, and the middle of any V that it gives only as a range.", "caveats": ["U and V are calculated, but the orbitals on which they act were chosen here partly for giving gaps nearer to some measured ones, perhaps including this crystal's."]}, "notes": ["The DFT code calculated U and V by linear response in PBEsol, without spin and with no atom moved, and repeated that until they were self-consistent."], "structure": {"cell": {"a": 5.66, "b": 11.8, "c": 4.984}, "sites": [["Bi", "4c", 0.25, 0, 0.2209], ["Ta", "4d", 0.6363, 0.25, 0.25], ["O", "8e", 0.0848, 0.0977, 0.9123], ["O", "8e", 0.1435, 0.6959, 0.0059]], "relaxed_in": "r²SCAN", "starting_structure": "a measured one from the Crystallography Open Database"}, "values": {"mean_U_by_linear_response_in_eV": 3.89, "mean_V_to_the_ligands_by_linear_response_in_eV": 1.15, "band_gap_by_PBEsol+U+V_in_eV": 3.13, "largest_moment_of_an_atom_by_PBEsol+U+V_in_μB": 0, "d_share_of_the_valence-band_top_by_PBEsol+U+V_in_%": 1}, "notes_on_the_results": {"notes": ["U: Ta 3.89 eV. V: Ta–O 1.23 eV at 1.89 Å and 1.06 eV at 2.10 Å, with 1.16 eV at lengths between.", "Raising the d levels of one Ta atom drives electrons out of its shell at 0.337 per eV with the potential held, and at 0.162 once the other electrons have responded. U is roughly the difference of those two rates' reciprocals.", "Occupations of the natural d orbitals, out of 1: Ta, 2.65 electrons, 0.32 × 2, 0.24, 0.22 × 2 of each spin.", "Band gap: U and V give 3.13 eV, the same U alone gives 3.12 eV, and plain PBEsol gives 3.04 eV.", "Within 0.3 eV of the k-mesh's band edges, the valence band is 97% O p, and the conduction band 11% Ta d, 7% O p and 82% other orbitals. Here d is counted on the 2+ ions' orbitals, and the other orbitals are all the rest, such as s bands and the other cations' empty shells."]}, "run_times": {"this_calculation": ["PBEsol+U+V self-consistent Hubbard parameters by DFPT with ground states and bands (24 atoms, 8 k-points, 8-point q-mesh): 6.1 min on 16 vCPUs (AMD EPYC)."]}}